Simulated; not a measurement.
{"formula": "SrLa2Bi9", "space_group": "P4/mmm", "property": "Bader charges", "method": {"name": "r²SCAN+rVV10, with Bader's analysis of the density", "program": "our DFT code", "known_error": "In our tests on over 100 crystals, our DFT code's and VASP's mean charges of an element differed by 0.01 e in the median, and by about 0.3 e at most, in perchlorates, where our DFT code's match a calculation with all the electrons."}, "notes": ["A Bader charge is not an oxidation state: in a salt it's usually smaller, and in an alloy it also counts how the atoms share the space.", "Our own script averages the atoms' charges, and gives any maximum of the density on a bond between two like atoms of a non-metal or metalloid to those atoms.", "Electrons between the atoms, as in an electride, count as an atom's unless the density has a maximum there.", "The values leave out spin–orbit coupling."], "caution": "The crystal's structure or ground state is in some doubt; see the notes after the results.", "structure": {"cell": {"a": 4.971, "c": 15.096}, "sites": [["Sr", "1a", 0, 0, 0], ["La", "2g", 0, 0, 0.3369], ["Bi", "1c", 0.5, 0.5, 0], ["Bi", "2e", 0, 0.5, 0.5], ["Bi", "2h", 0.5, 0.5, 0.3334], ["Bi", "4i", 0, 0.5, 0.1689]], "relaxed_in": "r²SCAN+rVV10", "starting_structure": "a calculated one from the Alexandria database"}, "values": {"mean_charges_e": {"Sr": 1.35, "La": 1.44, "Bi": -0.47}, "mean_basin_volumes_Å3": {"Sr": 19.7, "La": 24.0, "Bi": 33.9}}, "ground_state": {"method": "r²SCAN+rVV10", "program": "our DFT code", "energy_above_hull_meV_per_atom": 27, "magnetic_order": "none"}, "notes_on_the_results": {"notes": ["The remaining notes are on the crystal's structure and ground state.", "Spin–orbit coupling takes the ground state's density of states at the Fermi level from 0.55 to 0.71 per eV per atom. So large a change may come from a sharp peak, and is then unreliable."]}, "run_times": {"this_property": ["Our DFT code, r²SCAN+rVV10 single point with Bader charges (12 atoms, 256 k-points): 13 s on 16 vCPUs (AMD EPYC)."]}}